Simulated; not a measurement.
{"step": "SiClI3* → SiI3* + Cl*", "face": "MnP-type RhSi(011)", "about": "Part of a network of reactions for the thermal atomic layer deposition of RhSi on itself. The slab was cut from the crystal at rev-vdW-DF2's lattice (a = 5.570, b = 3.107, c = 6.393 Å), and is 7.0 Å thick, with its lowest 50% of atoms held and Si outermost. In rev-vdW-DF2 it had the lowest surface energy of 38 endings of 9 low-index faces that aren't polar, each in its smallest cell, at chemical potentials midway between those of the film's equilibria with its two neighbouring solids. In rev-vdW-DF2's tests of this slab with Cl, CO and an adatom, a finer k-mesh than the energies' moved an energy of adsorption by up to 0.02 eV (1.2%), and more held layers by 0.05 eV (3.8%), where the percentages are of those energies' mean size. The film is taken to be this form of the crystal, though it may grow in another, or be amorphous.", "method": "Plane-wave PAW DFT in our DFT code. rev-vdW-DF2 made the structures and vibrations, from starts that learned potentials proposed, and r²SCAN+rVV10, optB88-vdW and RPBE are single points on those structures. optB88-vdW is close kin to rev-vdW-DF2, so their agreement shows little, and RPBE has no dispersion, so it binds large fragments too weakly. A star marks what is adsorbed. Each fragment is alone in its cell on a clean face, where a film that grows is crowded and rough. Energies are electronic, with no zero-point energy unless they say so. The slab is Rh48Si48, with its lowest 48 atoms held, in a cell of 1.58 nm² by 25 Å, with a dipole correction. Its k-mesh is 2×2 shifted for structures and 2×2 shifted for energies, which are extrapolated from a Gaussian smearing of 0.2 eV. Each energy had a search for lower electronic states. rev-vdW-DF2's also tested for a magnet, and the other methods have spin only where it found one. Wavenumbers are with the slab held still, so by the reduced mass the stretch of a bond to one of its atoms is too low, by up to about half where that atom is much the lighter. Reactants and products are each at their lowest found, and apart, from runs that aren't among those timed here. For a metal complex that any cycle doses, a whole silane, H2, O2, O3 and N2O, that is only among the forms in which it lands from the gas. Free molecules and solids were relaxed in rev-vdW-DF2 too, in cells and meshes of their own, and each method has one cutoff for them and the slab. Atoms count as bonded within 1.22 times the sum of their covalent radii plus 0.1 Å, and hollows of different stacking aren't told apart.", "search": "The learned potential PET-MAD began 36 scans and 80 guesses with the bonds half made, and refined the lowest. Another learned potential climbed from 32 copies of the lowest tops. DFT tried 4 of the lowest paths, and a lower one may exist. Moves between sites and conformers are taken to be faster than the step. One calculator jumped between all these structures, which is the likely cause of any warning on its trajectory's energy.", "known_errors": ["Against 15 barriers of small molecules on Ru, Rh, Ir and NiAl, derived from measurements (three are those of functionals that match molecular beams, one of them RPBE), the mean absolute error was 0.41 eV (46% of the mean size) in rev-vdW-DF2, 0.50 (55%) in r²SCAN+rVV10, 0.35 (39%) in optB88-vdW and 0.16 (18%) in RPBE. On average rev-vdW-DF2 put the 7 from the gas 0.56 eV (77%) too low, the 5 splittings on the surface 0.29 eV (31%) too low and the 3 recombinations 0.28 eV (22%) too high. In rev-vdW-DF2, 29 differences between them of over 0.2 eV (0.87 on average) were 58% off, and 86% had the right sign. So rev-vdW-DF2 missed our pass mark (0.2 eV and 25%, with differences under 50% off and 85% right in sign). RPBE met it. Trends between faces are barely tested. No measured case had a halogen, a precursor or a large ligand, or was on Mo or a silicide.", "A random 162 steps were searched again on PET-MAD alone, about three times as hard and from another seed. In rev-vdW-DF2 its top was over 0.1 eV lower (about 14% of a typical barrier) in 24, and that much higher in 11. Only 10 of the lower ones were converged saddles that lead to the products, and those were at most 0.5 eV lower.", "As a test of the program alone, VASP made r²SCAN+rVV10 single points on the same structures for 1099 steps of smaller fragments without spin. Its barriers differed from our DFT code's by a mean 0.004 eV (0.6% of their mean size), and by at most 0.03."], "outcome": "On the lowest proposed path DFT couldn't converge this step's saddle, so the barrier is only an estimate, which may be too high or too low. The top is no stationary point: DFT relaxed it with its reacting coordinates held where PET-MAD's path was highest, and with springs on any other bond within the adsorbate that was about to part. Its distances from the slab were held too, as a first relaxation slid away from that point or was otherwise unsound. ", "in_rev-vdW-DF2": {"apart": {"SiClI3*": "I to 1 Rh (×2)", "Cl*": "Cl to 1 Si"}, "at_the_top": {"bonds_to_the_slab_Å": {"I4–Si(s)": [2.66], "I5–Rh(s)": [2.71, 2.87]}, "own_bonds_Å": {"Cl1–Si2": 2.06, "Si2–I3": 2.54, "Si2–I4": 2.67, "Si2–I5": 2.75}, "bader_charge_e": -0.2, "bader_charges_e": {"Cl1": -0.73, "Si2": 1.27, "I3": -0.36, "I4": -0.29, "I5": -0.09}, "work_function_eV": {"clean": 4.84, "with_it": 4.79}, "d_band_centre_of_the_bonded_atoms_when_clean_eV": -2.06, "largest_move_of_a_slab_atom_Å": 0.17, "wavenumbers_cm-1": "18i 20 25 27 42 51 57 59 82 99 112 127 273 313 515", "structure_Å": "Cl1 0.00 0.00 5.20; Si2 0.73 0.42 3.31; I3 2.75 1.95 3.46; I4 1.60 -2.01 2.66; I5 -1.23 1.60 1.79; Si(s) 0.87 -1.42 0.17; Rh(s) -1.91 2.76 -0.74; Rh(s) 0.14 0.80 -0.40"}}, "notes": ["SiI3* has no energy, as it relaxed to SiI2* + I*.", "SiClI3* is taken as it lands from the gas, with no full bond from its Si to the slab. A form with one may be much lower, and may be the one in which it lands on another face.", "In RPBE the reactant lies above the free molecule at this structure, so that method's rates here mean little."], "run_times": ["a search for a fragment's poses with the learned potential PET-MAD (101 atoms): 569 s on 16 vCPUs (AMD EPYC).", "a search for a step's saddles with the learned potential PET-MAD (101 atoms): 3,894 s on 16 vCPUs (AMD EPYC).", "rev-vdW-DF2 search for a saddle and its ends in our DFT code, with the learned potential PET-MAD choosing the steps (101 atoms): 2,529 s on 16 vCPUs (Intel Xeon).", "rev-vdW-DF2 relaxation of a slab in our DFT code (96 atoms): 34 s on 16 vCPUs (AMD EPYC).", "rev-vdW-DF2 single point on a slab in our DFT code, with a search for lower electronic states, 3 runs (96 to 101 atoms): 30 to 234 s each on 16 vCPUs (AMD EPYC).", "r²SCAN+rVV10 single point on a slab in our DFT code, with a search for lower electronic states, 2 runs (96 to 101 atoms): 138 to 485 s each on 16 vCPUs (AMD EPYC, Intel Xeon).", "optB88-vdW single point on a slab in our DFT code, with a search for lower electronic states, 2 runs (96 to 101 atoms): 26 to 61 s each on 16 vCPUs (AMD EPYC, Intel Xeon).", "RPBE single point on a slab in our DFT code, with a search for lower electronic states, 2 runs (96 to 101 atoms): 19 to 31 s each on 16 vCPUs (AMD EPYC).", "searches for saddles and their ends with a learned potential, and not DFT (101 atoms): 9 s on one shared H100.", "rev-vdW-DF2 relaxation of a held top in our DFT code, with the learned potential PET-MAD choosing the steps (101 atoms): 205 s on 16 vCPUs (Intel Xeon).", "rev-vdW-DF2 force constants of an adsorbate by finite differences in our DFT code (101 atoms): 756 s on 16 vCPUs (Intel Xeon)."]}